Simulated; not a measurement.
{"formula": "Bi7ScTi6O24", "space_group": "P1", "property": "refractive index and optical absorption", "method": {"name": "r²SCAN with spin–orbit coupling, by independent particles, with the shift that would give HSE06's gap without the coupling, and without excitons, local fields or phonons", "program": "dft", "known_error": "In our tests it missed 15 measured gaps of compounds of Tl, Pb or Bi by 0.4 eV on average, mostly too low, and eight refractive indices were 4% too high."}, "notes": ["Each transition is smeared by 0.1 eV, which limits how well an onset is placed.", "The onsets share the error of HSE06's gap. In our tests on 25 oxides of early transition metals to which it gave 2 to 4 eV, HSE06 missed the measured gap, mostly an edge of absorption, by 0.4 eV on average, and was usually too wide."], "values": {"refractive_index_at_long_wavelengths": 2.38, "electronic_permittivity": 5.68, "refractive_index_at_589_nm": 2.48, "refractive_index_at_589_nm_by_polarisation": {"at 12° from b": 2.45, "at 21° from c": 2.47, "at 5° from a": 2.51}, "birefringence_at_long_wavelengths": 0.05, "birefringence_at_589_nm": 0.059, "abbe_number": 20, "onset_of_direct_absorption_at_1_per_μm_eV": 3.98, "onset_above_band_gap_eV": 0.49, "onset_of_direct_absorption_at_10_per_μm_eV": 4.31, "direct_absorption_at_589_nm_per_μm": 0, "efficiency_of_an_ideal_solar_cell_0.5_μm_thick_by_direct_absorption_percent": 0.1}, "structure": {"cell": {"a": 5.334, "b": 5.403, "c": 16.968, "alpha": 80.85, "beta": 89.9, "gamma": 89.29}, "sites": [["Bi", "1a", 0, 0, 0], ["Bi", "1a", 0.0039, 0.1634, 0.7325], ["Bi", "1a", 0.0018, 0.8973, 0.2795], ["Bi", "1a", 0.0364, 0.3031, 0.4338], ["Bi", "1a", 0.5085, 0.8018, 0.4335], ["Bi", "1a", 0.5336, 0.6668, 0.734], ["Bi", "1a", 0.5436, 0.3976, 0.2788], ["Sc", "1a", 0.5339, 0.5139, -0.0001], ["Ti", "1a", 0.0268, 0.6843, 0.6059], ["Ti", "1a", 0.0326, 0.5289, 0.88], ["Ti", "1a", 0.0332, 0.4036, 0.1186], ["Ti", "1a", 0.5028, 0.0312, 0.881], ["Ti", "1a", 0.5068, 0.9033, 0.1177], ["Ti", "1a", 0.513, 0.1854, 0.6055], ["O", "1a", 0.0519, 0.7361, 0.5033], ["O", "1a", 0.1441, 0.4228, 0.9917], ["O", "1a", 0.1951, 0.0685, 0.1219], ["O", "1a", 0.1961, 0.2005, 0.8628], ["O", "1a", 0.2625, 0.9171, 0.6417], ["O", "1a", 0.2641, 0.0792, 0.361], ["O", "1a", 0.2765, 0.4159, 0.6436], ["O", "1a", 0.2777, 0.5795, 0.362], ["O", "1a", 0.3115, 0.7134, 0.8593], ["O", "1a", 0.3264, 0.5746, 0.1208], ["O", "1a", 0.4269, 0.895, 0.9923], ["O", "1a", 0.4851, 0.2374, 0.5029], ["O", "1a", 0.5912, 0.8426, 0.222], ["O", "1a", 0.5931, 0.0519, 0.7685], ["O", "1a", 0.6963, 0.2831, 0.9119], ["O", "1a", 0.7058, 0.1949, 0.0782], ["O", "1a", 0.7503, 0.892, 0.6322], ["O", "1a", 0.7642, 0.0773, 0.3612], ["O", "1a", 0.7765, 0.5779, 0.3605], ["O", "1a", 0.7882, 0.3917, 0.6301], ["O", "1a", 0.7912, 0.7577, 0.907], ["O", "1a", 0.7968, 0.6724, 0.0816], ["O", "1a", 0.941, 0.5456, 0.767], ["O", "1a", 0.9497, 0.34, 0.2235]], "relaxed_in": "r²SCAN", "starting_structure": "a guess, made by putting other elements into another crystal's structure, and relaxing or resizing it with learned potentials"}, "ground_state": {"method": "r²SCAN", "program": "dft", "energy_above_hull_meV_per_atom": 7, "magnetic_order": "none"}, "notes_on_the_results": {"notes": ["Every transition is moved up by 1.08 eV, which without the coupling would make the least direct gap 3.79 eV, as in HSE06. The coupling narrows r²SCAN's least direct gap by 0.09 eV, to 2.62 eV, which the shift makes 3.70 eV. It narrows r²SCAN's band gap by 0.09 eV, and the same change turns the 3.58 eV in HSE06 into 3.49 eV.", "The polarisations' onsets lie close together: their spread, from where one reaches 1 per μm to where all do, is 0.05 eV.", "Up to 11 eV, the mean ε₂, smoothed by 0.1 eV, has peaks of 9.0 at 5.9 eV and 7.9 at 8.9 eV.", "Without the coupling, by the same functional and shift, absorption would reach 1 per μm at 4.15 eV, which is 0.57 eV above its band gap of 3.58 eV; the index at 589 nm would be 2.43; the Abbe number would be 22.7; a film's efficiency would be 0.0%.", "HSE06's own gap with the coupling is 3.18 eV, where this spectrum takes 3.49.", "The remaining notes are on the crystal's structure and ground state.", "Without spin–orbit coupling, a wide gap in r²SCAN of an oxide of Bi is typically within about 10% of the measured edge of absorption."]}, "run_times": {"this_property": ["r²SCAN single point, 2 runs (38 atoms): 17 s (24 k-points) and 54 s (84 k-points) on 16 vCPUs (AMD EPYC).", "HSE06 single point with band energies (38 atoms, 30 k-points, bands at 7 k-points): 75 s on 32 vCPUs (AMD EPYC).", "r²SCAN+SOC single point with band energies (38 atoms, 24 k-points, with a search for the band edges over many further k-points): 60 s on 16 vCPUs (AMD EPYC).", "r²SCAN+SOC single point with independent-particle optics (38 atoms, 30 k-points, 240-point k-mesh for the optics, 616 bands): 23 min on 16 vCPUs (AMD EPYC).", "r²SCAN single point with independent-particle optics, 2 runs (38 atoms, 308 bands): 91 s (40 k-points, 20-point k-mesh for the optics, k·p interpolation between the k-points) and 4.1 min (30 k-points, 240-point k-mesh for the optics) on 16 vCPUs (AMD EPYC).", "Together these used 8.8 vCPU-hours."]}}